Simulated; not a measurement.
{"material": "amorphous SiO₂/largely crystalline HfO₂ with an oxide layer of 75% U and 25% B", "family": "dipole layers between amorphous silica and largely crystalline hafnia", "design": {"dopant": "U", "codopant": "B", "share": 25}, "added_cations_1e14_per_cm2": {"B": 1.81, "U": 5.44}, "method": "Learned potentials made this structure. NEP89 quenched the two films, and PET-MAD relaxed them, and then, with every mass set to 25 u, melted the middle of the stack at 5000 K, held it at 3200 K for 4.5 ps, cooled it to 1400 K in 9 ps and then to 100 K, and relaxed it. r²SCAN at 500 eV (PAW, Γ point, dipole correction) then relaxed it for up to 12 steps, towards 0.12 eV/Å. Atoms tagged 0 stayed where the potentials put them, and those tagged 2 moved as one body. The undoped stacks' and crystalline oxides' values were calculated beforehand in the DFT code, with the same PAW files. A threshold shift is the vacuum step of a blank, which is the same stack with a layer of HfO₂, less this stack's.", "check_against_measurements": "This method missed its check: for six elements, differences between mean shifts were 0.32 V off, where 0.25 was allowed and predicting no change gives 0.44. That supports a large change's direction, and not its size. The other quantities are unchecked. No measured shift was compared for B. No measured shift was compared for U.", "limits": "There is no silicon channel, gate metal or fixed charge, and the layer was put at the interface by hand. The potentials have no explicit long-range electrostatics. PET-MAD's energies favour large dipoles more than r²SCAN's do, so it probably exaggerates differences between layers. The slab's free faces can set its gap. The melt's height is fixed by an assumed volume for each oxide, which the added thickness mostly repeats.", "note": "This is one small glass. Its step scatters from glass to glass by 0.6 to 1.2 V, depending on the layer, so only the mean of many is a prediction. A state's shares are as the DFT code divides it among the atoms, and another division would give other shares.", "zero_of_the_shifts": "The blank only adds HfO₂ to HfO₂, which should shift nothing, yet its vacuum step lies 0.26 ± 0.05 V from that of the stack with no layer, for an unknown cause. So the zero of these shifts is unsure by about that much, and those from the blank were mostly more negative than the measured ones.", "threshold_shift_of_all_cells_V": {"mean": -0.336, "standard_error": 0.064, "cells": 117, "mean_from_the_stack_with_no_layer": -0.076}, "r2SCAN": {"vacuum_step_hafnia_less_silica_eV": -1.024, "slab_gap_eV": 1.585, "highest_filled_state_shares": {"Si": 0.0, "O": 0.93, "Hf": 0.06, "B": 0.0, "U": 0.01}, "lowest_empty_state_shares": {"Si": 0.0, "O": 0.09, "Hf": 0.0, "B": 0.0, "U": 0.91}, "threshold_shift_V": -0.889, "largest_force_left_eV_per_angstrom": 0.447, "dopants": {"B": {"effective_coordination_number": 2.99, "oxygen_bond_angstrom": 1.375, "share_of_its_oxygens_on_Si": 0.33, "share_of_its_oxygens_on_Hf": 0.5}, "U": {"effective_coordination_number": 4.19, "oxygen_bond_angstrom": 1.994, "share_of_its_oxygens_on_Si": 0.28, "share_of_its_oxygens_on_Hf": 0.44}}, "Si_O_Si_bridges": 40, "oxygens_on_one_Si": 16, "O_O_bonds": 0}, "structure_from_the_learned_potentials": {"cell_angstrom": [10.5, 10.5, 30.0], "elements": "Si Si O O O O Si Si O Si Si Si O O Si O O O O O Si Si Si O Si Si O O Si Si O Si O O O O O Si Si O O O O O O O O O O O Si O Si O O O Si O O O Si O O O O O O O O Si Si O O O O O O O O Hf Hf O Hf Hf O O Hf O O Hf Hf O O O Hf O O O O O O O Hf O O Hf Hf Hf Hf O O Hf Hf O O O Hf Hf O O O O O O Hf O O Hf Hf O O O O Hf O O Hf O O O Hf O Hf O O B O O O U U U O O O O O O U U O O U O O O O B O O O O O", "tags": "01010001011101111101010101100000111011110001101110110101101000011001101012222211222222211221121212121111111222211221222111212212121221111122111111111111111111111111111111111", "positions_angstrom": [[0.085, 1.847, 6.241], [1.294, 8.462, 9.339], [5.733, 1.923, 8.903], [10.095, 1.082, 12.551], [9.48, 2.924, 5.609], [9.494, 8.159, 6.18], [8.336, 3.964, 6.236], [2.951, 9.986, 11.602], [6.788, 7.422, 5.951], [1.144, 1.531, 12.576], [6.925, 1.192, 9.705], [1.801, 4.16, 17.36], [6.843, 3.628, 5.662], [2.685, 4.524, 11.987], [4.664, 7.723, 11.345], [10.189, 4.299, 19.303], [4.712, 6.197, 11.835], [8.082, 7.888, 10.676], [8.656, 5.58, 6.132], [9.872, 9.076, 13.634], [0.212, 9.227, 6.532], [2.288, 3.647, 10.671], [4.4, 2.756, 8.508], [9.624, 3.193, 10.2], [8.275, 7.118, 6.612], [9.009, 7.165, 9.617], [2.032, 9.597, 10.271], [4.267, 8.167, 5.169], [3.259, 9.254, 5.92], [3.869, 7.798, 8.288], [1.657, 8.867, 5.808], [5.261, 3.991, 5.923], [6.938, 2.216, 16.839], [9.152, 5.604, 9.936], [0.449, 4.82, 16.751], [4.216, 2.88, 5.298], [2.725, 4.486, 16.027], [4.4, 2.571, 20.201], [9.112, 10.42, 13.119], [3.565, 3.352, 9.745], [1.594, 2.156, 5.692], [10.28, 0.24, 6.045], [2.362, 7.375, 8.716], [4.658, 7.853, 9.711], [10.36, 4.746, 12.241], [8.092, 7.309, 8.233], [8.342, 1.431, 9.0], [4.238, 0.506, 11.582], [6.867, 1.803, 11.218], [3.715, 9.208, 7.49], [10.208, 4.624, 10.658], [8.012, 10.099, 12.013], [5.203, 6.975, 5.848], [4.17, 1.707, 14.318], [8.313, 3.641, 7.817], [6.716, 10.073, 9.793], [7.181, 9.143, 11.037], [0.012, 2.103, 7.842], [0.032, 7.673, 9.974], [4.516, 6.73, 7.288], [3.172, 1.799, 5.968], [5.078, 5.465, 5.223], [3.427, 1.845, 7.58], [1.64, 2.244, 11.197], [1.19, 4.589, 9.939], [3.462, 0.288, 5.412], [4.916, 3.97, 7.535], [4.432, 8.584, 16.243], [5.954, 8.524, 11.855], [9.313, 2.744, 8.71], [4.17, 4.877, 12.574], [0.502, 9.185, 8.15], [7.56, 3.958, 19.1], [4.275, 4.24, 23.018], [1.798, 2.484, 24.776], [4.607, 5.989, 24.83], [9.857, 2.482, 24.83], [1.798, 5.987, 24.776], [0.199, 6.962, 18.852], [3.911, 9.625, 19.566], [3.164, 9.486, 23.303], [7.047, 9.488, 24.774], [5.752, 7.735, 24.404], [0.501, 4.231, 24.405], [4.275, 0.737, 23.019], [1.747, 7.737, 22.817], [0.5, 7.733, 24.404], [2.587, 0.254, 16.32], [7.978, 9.538, 21.112], [0.503, 0.732, 24.406], [8.415, 9.485, 23.302], [0.38, 2.47, 20.879], [7.95, 9.39, 16.74], [9.527, 0.734, 23.018], [6.246, 4.175, 17.442], [6.997, 7.733, 22.817], [0.252, 9.204, 20.94], [1.798, 9.484, 24.776], [7.838, 7.228, 18.766], [7.049, 5.988, 24.777], [7.273, 1.05, 18.875], [0.38, 5.97, 21.244], [6.705, 4.463, 20.806], [5.628, 10.182, 14.223], [2.996, 2.752, 20.972], [1.327, 7.603, 20.711], [1.292, 4.316, 20.714], [3.164, 5.988, 23.303], [5.75, 0.735, 24.405], [4.606, 9.485, 24.83], [7.045, 2.484, 24.774], [0.778, 0.884, 17.545], [9.238, 2.499, 19.472], [9.858, 5.983, 24.828], [1.747, 4.236, 22.82], [5.568, 6.145, 20.54], [8.414, 2.482, 23.304], [8.414, 5.983, 23.302], [4.604, 2.489, 24.831], [8.126, 2.354, 21.171], [2.976, 7.768, 19.254], [5.619, 8.438, 18.769], [9.525, 4.231, 23.019], [4.687, 1.065, 19.679], [3.164, 2.488, 23.302], [6.997, 0.735, 22.818], [5.053, 4.0, 15.867], [5.749, 4.237, 24.406], [8.673, 2.042, 15.584], [6.995, 4.237, 22.82], [8.0, 6.013, 21.207], [1.747, 0.738, 22.818], [9.526, 7.734, 23.016], [6.988, 7.821, 20.613], [9.58, 3.569, 14.706], [5.488, 9.443, 20.916], [6.628, 0.655, 20.788], [2.933, 5.829, 21.105], [4.276, 7.737, 23.016], [9.857, 9.483, 24.829], [1.109, 0.45, 20.739], [0.329, 9.3, 17.327], [3.956, 6.025, 19.322], [5.646, 2.639, 21.247], [9.411, 7.176, 16.263], [3.942, 4.514, 15.363], [3.419, 8.489, 12.064], [1.796, 2.603, 17.635], [0.86, 6.351, 14.306], [9.761, 9.096, 15.751], [6.386, 7.926, 17.04], [9.413, 5.895, 17.978], [4.832, 3.804, 19.169], [2.207, 0.208, 19.046], [1.998, 0.152, 12.763], [10.369, 0.68, 15.685], [6.941, 2.462, 14.069], [10.195, 0.718, 19.26], [4.194, 10.411, 15.431], [0.768, 4.565, 14.19], [5.61, 0.286, 17.236], [9.543, 2.252, 17.404], [5.669, 1.663, 12.892], [5.298, 5.978, 17.722], [2.821, 9.53, 21.219], [6.75, 7.286, 15.406], [8.314, 0.388, 14.441], [6.595, 1.111, 17.663], [1.379, 2.646, 13.763], [3.819, 5.129, 14.136], [5.089, 3.613, 12.306], [7.963, 5.061, 16.858], [2.311, 4.867, 18.753]]}, "structure_after_r2SCAN": {"cell_angstrom": [10.5, 10.5, 30.0], "elements": "Si Si O O O O Si Si O Si Si Si O O Si O O O O O Si Si Si O Si Si O O Si Si O Si O O O O O Si Si O O O O O O O O O O O Si O Si O O O Si O O O Si O O O O O O O O Si Si O O O O O O O O Hf Hf O Hf Hf O O Hf O O Hf Hf O O O Hf O O O O O O O Hf O O Hf Hf Hf Hf O O Hf Hf O O O Hf Hf O O O O O O Hf O O Hf Hf O O O O Hf O O Hf O O O Hf O Hf O O B O O O U U U O O O O O O U U O O U O O O O B O O O O O", "tags": "01010001011101111101010101100000111011110001101110110101101000011001101012222211222222211221121212121111111222211221222111212212121221111122111111111111111111111111111111111", "positions_angstrom": [[0.085, 1.847, 6.241], [1.255, 8.436, 9.342], [5.733, 1.923, 8.903], [10.114, 1.116, 12.568], [9.48, 2.924, 5.609], [9.494, 8.159, 6.18], [8.336, 3.964, 6.236], [2.875, 10.028, 11.588], [6.788, 7.422, 5.951], [1.149, 1.634, 12.656], [6.929, 1.132, 9.641], [1.608, 4.094, 17.194], [6.843, 3.628, 5.662], [2.801, 4.612, 11.97], [4.7, 7.826, 11.374], [9.934, 4.239, 19.111], [4.809, 6.329, 11.949], [7.917, 7.656, 10.662], [8.656, 5.58, 6.132], [10.024, 9.064, 13.606], [0.212, 9.227, 6.532], [2.342, 3.696, 10.72], [4.4, 2.756, 8.508], [9.663, 3.152, 10.204], [8.275, 7.118, 6.612], [8.972, 7.099, 9.607], [1.941, 9.578, 10.31], [4.267, 8.167, 5.169], [3.259, 9.254, 5.92], [3.869, 7.798, 8.288], [1.657, 8.867, 5.808], [5.261, 3.991, 5.923], [6.644, 1.983, 16.709], [9.189, 5.536, 9.822], [0.214, 4.728, 16.614], [4.216, 2.88, 5.298], [2.485, 4.49, 15.852], [4.11, 2.482, 20.068], [9.208, 10.343, 12.968], [3.578, 3.354, 9.748], [1.594, 2.156, 5.692], [10.28, 0.24, 6.045], [2.362, 7.375, 8.716], [4.642, 7.875, 9.733], [10.209, 4.799, 12.226], [8.092, 7.309, 8.233], [8.343, 1.43, 8.974], [4.138, 0.571, 11.431], [6.858, 1.637, 11.209], [3.715, 9.208, 7.49], [10.209, 4.603, 10.639], [8.372, 9.942, 11.679], [5.203, 6.975, 5.848], [4.019, 1.719, 14.099], [8.313, 3.641, 7.817], [6.779, 10.002, 9.662], [7.254, 9.088, 10.92], [0.012, 2.103, 7.842], [-0.037, 7.683, 9.979], [4.516, 6.73, 7.288], [3.172, 1.799, 5.968], [5.078, 5.465, 5.223], [3.427, 1.845, 7.58], [1.687, 2.308, 11.27], [1.214, 4.614, 10.0], [3.462, 0.288, 5.412], [4.916, 3.97, 7.535], [4.215, 8.485, 15.998], [5.97, 8.727, 11.822], [9.313, 2.744, 8.71], [4.251, 4.961, 12.608], [0.502, 9.185, 8.15], [7.311, 3.898, 18.962], [3.957, 4.157, 22.89], [1.48, 2.402, 24.648], [4.289, 5.906, 24.702], [9.539, 2.399, 24.702], [1.481, 5.904, 24.649], [-0.205, 6.89, 18.712], [3.548, 9.55, 19.448], [2.846, 9.403, 23.175], [6.729, 9.405, 24.646], [5.434, 7.652, 24.276], [0.183, 4.149, 24.278], [3.957, 0.654, 22.891], [1.429, 7.654, 22.689], [0.182, 7.65, 24.276], [2.449, 0.252, 16.226], [7.649, 9.438, 20.992], [0.185, 0.65, 24.278], [8.097, 9.402, 23.175], [0.073, 2.407, 20.73], [7.911, 9.458, 16.792], [9.209, 0.651, 22.89], [5.97, 4.057, 17.341], [6.68, 7.65, 22.689], [-0.071, 9.137, 20.822], [1.48, 9.402, 24.648], [7.427, 7.253, 18.576], [6.731, 5.905, 24.649], [7.022, 0.931, 18.781], [0.057, 5.861, 21.099], [6.401, 4.341, 20.679], [5.429, 10.192, 14.146], [2.699, 2.671, 20.821], [0.978, 7.511, 20.606], [1.022, 4.246, 20.57], [2.846, 5.906, 23.175], [5.432, 0.653, 24.277], [4.288, 9.403, 24.702], [6.727, 2.402, 24.647], [0.528, 0.806, 17.397], [8.961, 2.422, 19.335], [9.54, 5.9, 24.7], [1.429, 4.153, 22.692], [5.26, 6.036, 20.424], [8.096, 2.4, 23.176], [8.097, 5.901, 23.175], [4.286, 2.406, 24.703], [7.813, 2.301, 21.026], [2.53, 7.718, 19.145], [4.996, 8.101, 18.696], [9.207, 4.149, 22.891], [4.392, 0.99, 19.498], [2.847, 2.405, 23.175], [6.679, 0.652, 22.691], [4.687, 3.644, 15.906], [5.432, 4.154, 24.278], [8.398, 1.862, 15.47], [6.677, 4.154, 22.692], [7.678, 5.929, 21.056], [1.429, 0.655, 22.69], [9.208, 7.652, 22.888], [6.654, 7.714, 20.528], [9.314, 3.443, 14.598], [5.18, 9.36, 20.731], [6.316, 0.561, 20.676], [2.624, 5.774, 20.938], [3.958, 7.655, 22.888], [9.539, 9.4, 24.702], [0.79, 0.372, 20.616], [0.253, 9.211, 16.982], [3.688, 6.071, 19.163], [5.322, 2.521, 21.152], [9.367, 6.944, 16.085], [3.759, 4.402, 15.308], [3.444, 8.583, 12.09], [1.558, 2.534, 17.458], [1.076, 6.241, 14.124], [9.386, 8.999, 15.621], [6.008, 7.937, 17.001], [9.088, 5.787, 17.824], [4.61, 3.723, 19.078], [1.902, 0.159, 18.917], [2.003, 0.216, 12.806], [10.076, 0.622, 15.565], [6.798, 2.338, 14.019], [9.919, 0.64, 19.09], [3.981, 10.414, 15.268], [0.302, 4.644, 14.268], [5.456, -0.042, 17.153], [9.26, 2.207, 17.26], [5.523, 1.672, 12.745], [5.03, 5.845, 17.497], [2.502, 9.49, 21.098], [6.767, 7.544, 15.413], [8.157, 0.163, 14.182], [6.385, 0.901, 17.561], [1.278, 2.761, 13.804], [4.011, 5.148, 14.193], [5.184, 3.695, 12.264], [7.678, 4.938, 16.682], [2.101, 4.821, 18.573]]}, "run_times": ["melt and quench of 2 cells with the learned potential PET-MAD, 64 runs (173 atoms): 2,401 to 6,276 s each on 4 vCPUs (AMD EPYC, Intel Xeon).", "r²SCAN relaxation, 126 runs (173 atoms): 574 to 7,458 s each on 16 vCPUs (AMD EPYC, Intel Xeon).", "HSE06 single point, 4 runs (173 atoms): 693 to 2,666 s each on 16 vCPUs (AMD EPYC, Intel Xeon)."]}